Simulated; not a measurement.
{"formula": "LaTaO4", "space_group": "Cmc2_1", "property": "infrared spectrum", "method": {"name": "r²SCAN, from the harmonic vibrations at Γ and the Born charges", "program": "dft", "known_error": "In our tests of r²SCAN on 200 measured infrared and Raman lines of 41 crystals, half of the frequencies were within 1.6% and nine in ten within 7%, soft ones worst, but no intensity was compared with a measurement."}, "notes": ["By symmetry, the optical modes are 6A2, seen in Raman spectra alone; and 11A1 + 5B1 + 11B2, seen in both Raman and infrared spectra.", "The lines are at their harmonic, transverse frequencies. Stability away from Γ wasn't calculated. Only some are described one by one, mostly the strongest. Intensities are areas, averaged over directions and for a mole of the formula as it's written. A relative one has the largest as 100, and is null where symmetry forbids the line. Brackets give the direction of the field that is absorbed. Only the main shares of the kinetic energy are given. A line with no motion named may still stretch bonds.", "The values leave out spin–orbit coupling.", "The remaining notes are on the crystal's structure and ground state.", "In a wide-gap oxide of Ti, V, Nb, Ta, Mo or W, the gap in r²SCAN is typically 0 to 15% below the measured edge of absorption, by our tests."], "structure": {"cell": {"a": 3.952, "b": 14.714, "c": 5.648}, "sites": [["La", "4a", 0, 0.1712, 0], ["Ta", "4a", 0, 0.4149, 0.047], ["O", "4a", 0, 0.0865, 0.5798], ["O", "4a", 0, 0.301, 0.2534], ["O", "4a", 0, 0.3368, 0.78], ["O", "4a", 0, 0.4693, 0.3898]], "relaxed_in": "r²SCAN", "starting_structure": "a measured one from the Crystallography Open Database"}, "values": {"infrared_active_lines": 27, "strongest_line_cm-1": 155, "its_intensity_km_per_mol": 1823, "total_intensity_km_per_mol": 8635, "highest_polar_longitudinal_frequency_cm-1": 851, "lines": [{"frequency_cm-1": 53, "symmetry": "A2", "relative_intensity": null, "raman_active": true, "kinetic_energy": "Ta 87%"}, {"frequency_cm-1": 77, "symmetry": "B2 (∥ b)", "relative_intensity": 15, "raman_active": true, "kinetic_energy": "La 43%, O 29%, Ta 28%"}, {"frequency_cm-1": 155, "symmetry": "B1 (∥ a)", "relative_intensity": 100, "raman_active": true, "kinetic_energy": "O 84%"}, {"frequency_cm-1": 276, "symmetry": "A1 (∥ c)", "relative_intensity": 61, "raman_active": true, "kinetic_energy": "O 72%, Ta 27%"}, {"frequency_cm-1": 304, "symmetry": "B1 (∥ a)", "relative_intensity": 24, "raman_active": true, "kinetic_energy": "O 96%"}, {"frequency_cm-1": 325, "symmetry": "A1 (∥ c)", "relative_intensity": 15, "raman_active": true, "kinetic_energy": "O 76%, Ta 18%"}, {"frequency_cm-1": 336, "symmetry": "B2 (∥ b)", "relative_intensity": 32, "raman_active": true, "kinetic_energy": "O 71%, Ta 25%"}, {"frequency_cm-1": 445, "symmetry": "B2 (∥ b)", "relative_intensity": 30, "raman_active": true, "kinetic_energy": "O 98%", "motion": "stretches Ta–O"}, {"frequency_cm-1": 580, "symmetry": "B1 (∥ a)", "relative_intensity": 55, "raman_active": true, "kinetic_energy": "O 100%", "motion": "stretches Ta–O"}, {"frequency_cm-1": 828, "symmetry": "B2 (∥ b)", "relative_intensity": 6, "raman_active": true, "kinetic_energy": "O 99%", "motion": "stretches Ta–O"}], "all_absorbing_lines_cm-1": [77, 93, 95, 123, 127, 148, 155, 159, 243, 250, 255, 276, 288, 304, 325, 336, 366, 384, 423, 445, 500, 509, 580, 659, 663, 728, 828], "their_relative_intensities": [15, 1, 9, 6, 4, 7, 100, 9, 12, 8, 0, 61, 3, 24, 15, 32, 10, 1, 13, 30, 8, 4, 55, 11, 14, 13, 6]}, "ground_state": {"method": "r²SCAN", "program": "dft", "energy_above_hull_meV_per_atom": 0, "magnetic_order": "none"}, "notes_on_the_results": {"notes": ["The Born charges, as means over directions and each element's atoms, are 4.37 for La, 7.04 for Ta and −2.85 for O."]}, "run_times": {"this_property": ["r²SCAN DFPT Γ-point phonons, permittivity and Born charges with their ground state (12 atoms, 48 k-points, 48-point k-mesh for the field's response in a reduced basis): 4.2 min on 16 vCPUs (AMD EPYC)."]}}